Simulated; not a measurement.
{"formula": "YMg14Ti", "space_group": "Pm", "property": "orbital make-up of the electronic states", "method": {"name": "r²SCAN, with Löwdin's projections of the states", "program": "our DFT code", "known_error": "In our tests on 61 crystals, our DFT code and VASP agreed within 0.05 eV on a centre and 1 point on a share nine times in ten, but another choice of orbitals often changes a share by 10 to 60% of itself, and typically moves a centre by 0.1 eV, or by 0.3 for an early metal's d and 0.7 for a metal's p."}, "notes": ["Our DFT code projects the states on free atoms' orbitals, made orthogonal by Löwdin's method, and our own script averages over energy, so counts and shares are approximate.", "A shell's centre is the mean energy of the middle 80% of its filled states, over all its element's atoms, and its marks are the means around their 10% and 90% points. Its count includes its share of the bonds, so a formally empty shell has one too.", "Energies are from the Fermi level, and states are counted down to −17 eV. A shell may have gaps between its marks, so its centre is a mean and needn't be a level. Weight in a distant band can pull a mark far out, and the centre too.", "Densities of states are of both spins, and are converged to about 5%, except beside narrow peaks and in dips. Those at the Fermi level are averaged over about 0.1 eV, so beside a steep edge they take in its tail.", "The d shell of Y is wide enough to take in part of the neighbours' states, so its weight in the filled states and at the Fermi level can be too high.", "The remaining notes are on the crystal's structure and ground state.", "r²SCAN can give a metal moments that are too large, or that the real one lacks, and can choose the wrong order."], "caution": "Some of these results are doubtful; see the notes after them.", "structure": {"cell": {"a": 6.041, "b": 9.954, "c": 6.233, "beta": 101.53}, "sites": [["Y", "1a", 0, 0, 0], ["Mg", "1a", 0.4662, 0, 0.7945], ["Mg", "1a", 0.503, 0, 0.3177], ["Mg", "1b", 0.4531, 0.5, 0.1376], ["Mg", "1b", 0.4654, 0.5, 0.6352], ["Mg", "1b", 0.9316, 0.5, 0.9712], ["Mg", "1b", 0.938, 0.5, 0.4712], ["Mg", "2c", 0.2257, 0.2571, 0.3298], ["Mg", "2c", 0.233, 0.265, 0.8217], ["Mg", "2c", 0.7109, 0.242, 0.1505], ["Mg", "2c", 0.7272, 0.2364, 0.6473], ["Ti", "1a", 0.0026, 0, 0.4988]], "relaxed_in": "r²SCAN", "starting_structure": "a calculated one from the Alexandria database"}, "values": {"filled_shells": {"Y 4d": {"electrons_per_atom": 2.9, "centre_eV": -1.28, "lower_mark_eV": -3.2, "upper_mark_eV": -0.2}, "Ti 3d": {"electrons_per_atom": 3.2, "centre_eV": -0.91, "lower_mark_eV": -2.1, "upper_mark_eV": -0.2}}, "states_at_the_fermi_level_per_eV_per_atom": 0.38, "mean_states_per_eV_per_atom_in_ranges_from_the_fermi_level": {"−1.5 to 0 eV": 0.54, "−0.3 to 0 eV": 0.45, "0 to 0.3 eV": 0.42, "0 to 1.5 eV": 0.53}, "shares_at_the_fermi_level_percent": {"Y 4d": 18, "Ti 3d": 18, "the rest": 64}, "states_at_the_fermi_level_per_eV_per_atom_of_its_element": {"Y 4d": 1.1, "Ti 3d": 1.08}}, "ground_state": {"method": "r²SCAN", "program": "our DFT code", "energy_above_hull_meV_per_atom": 53, "magnetic_order": "antiferromagnetic"}, "notes_on_the_results": {"notes": ["Within 1.5 eV of the Fermi level the density of states, per eV and atom and averaged over about 0.1 eV, is highest (0.67) at −0.80 eV. Within 1.5 eV of the Fermi level it is lowest (0.38) at +0.05 eV.", "The rest of the states lies in shells that aren't named, such as most elements' outer s, or in no orbital, as between the atoms. At the Fermi level it is so large that the named shells are a poor description. Most metals' empty p shells aren't projected on, so their neighbours' counts and shares take in part of that weight.", "The remaining notes are on the crystal's structure and ground state.", "The crystal's relaxation began in space group Amm2 with 16 atoms in the primitive cell, and didn't keep that symmetry."]}, "run_times": {"this_property": ["Our DFT code, r²SCAN single point with density of states (32 atoms, 5×5×5 k-mesh, 9×9×9 k-mesh for the density of states, spin-polarised): 19 min on 16 vCPUs (Intel Xeon)."]}}